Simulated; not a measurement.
{"formula": "SrGaAtO6", "space_group": "P-31c", "property": "refractive index and optical absorption", "method": {"name": "r²SCAN by independent particles, moved to HSE06's gap, without excitons, local fields, phonons or spin–orbit coupling", "program": "dft", "known_error": "In our tests on 54 crystals with direct gaps over 1.2 eV, it missed the refractive index measured below the gap by 3% on average, while Abbe numbers were about a quarter too high, and absorption near the edge was often only half the measured."}, "notes": ["If p, d or f levels of At form a band edge, spin–orbit coupling mixes them, which can brighten a weak or forbidden transition, though not one that parity forbids, and can shrink the spread between polarisations.", "The onsets share the error of HSE06's gap. In our tests on 31 oxides and halides of Zn, Cd, Ga, In, Ge, Sn or Sb, HSE06's gap was nearly always narrower than the measured one, by 0.55 eV on average.", "The remaining notes are on the crystal's structure and ground state.", "Nearly all the compounds of At from which the hull is built are copies of like elements' compounds, so a missing competing phase is likelier than usual.", "Spin–orbit coupling, left out unless a result names it, is strong in At. In our r²SCAN tests it raised four astatides' formation energies by 0.2 eV per At atom, lowered KAtF₄'s by as much, and narrowed the astatides' gaps by up to 0.9 eV.", "The gap in r²SCAN is typically 20 to 30% too narrow, by our tests."], "structure": {"cell": {"a": 5.259, "c": 10.868}, "sites": [["Sr", "2b", 0, 0, 0], ["Ga", "2c", "1/3", "2/3", 0.25], ["At", "2d", "2/3", "1/3", 0.25], ["O", "12i", 0.001, 0.3776, 0.147]], "relaxed_in": "r²SCAN", "starting_structure": "a guess, made by putting other elements into another crystal's structure, with its cell estimated from like compounds, by learned potentials and a fit to DFT's volumes"}, "values": {"refractive_index_at_long_wavelengths": 1.94, "electronic_permittivity": 3.74, "refractive_index_at_589_nm": 2.01, "refractive_index_at_589_nm_by_polarisation": {"across c": 2.04, "along c": 1.93}, "birefringence_at_long_wavelengths": 0.09, "birefringence_at_589_nm": 0.111, "abbe_number": 15, "onset_of_direct_absorption_at_1_per_μm_eV": 3.22, "onset_above_band_gap_eV": 0.3, "onset_of_direct_absorption_at_10_per_μm_eV": 3.62, "direct_absorption_at_589_nm_per_μm": 0, "efficiency_of_an_ideal_solar_cell_0.5_μm_thick_by_direct_absorption_percent": 2.8}, "ground_state": {"method": "r²SCAN", "program": "dft", "energy_above_hull_meV_per_atom": 64, "magnetic_order": "none"}, "notes_on_the_results": {"notes": ["Every transition is moved up by 1.10 eV, which makes the least direct gap 2.96 eV, as in HSE06. The band gap in HSE06 is 2.92 eV, and without phonons nothing is absorbed between the two.", "The transition across r²SCAN's least direct gap, at Γ, is weak: its Kane energy 2|p|²/m is 0.05 eV, as a mean over polarisations (0.07 across c and 0.00 along c). That is summed over the 2 transitions within about 0.03 eV of the lowest. The first transition at that point whose mean Kane energy is 1 eV or more lies 0.65 eV higher.", "Some polarisation reaches 1 per μm at 3.18 eV, and at 3.34 eV all of them do, a spread of 0.16 eV. By axis, it is first reached at 3.18 eV across c and 3.34 eV along c.", "Up to 10 eV, the mean ε₂, smoothed by 0.1 eV, has 5 peaks, of which the lowest in energy and the most prominent are 3.2 at 4.2 eV, 0.85 at 6.2 eV, 8.0 at 8.4 eV and 7.2 at 8.9 eV.", "Sunlight (AM1.5G) offers 2.3 mA/cm² above the band gap of 2.92 eV, of which a film 500 nm thick on a mirror, with no reflection at its front, absorbs 1.2. With only the radiative loss of a perfect absorber with that gap, a film's efficiency would be 2.8%.", "Spin–orbit coupling, which is left out, widens the band gap by 0.05 eV, but hardly changes the least direct one."]}, "run_times": {"this_property": ["HSE06 single point with band energies (18 atoms, 48 k-points, bands at 3 k-points): 93 s on 16 vCPUs (Intel Xeon).", "r²SCAN single point with independent-particle optics, 2 runs (18 atoms, 75 k-points): 20 s (1 k-point for the optics, 37 empty bands) and 6.0 min (66 empty bands, k·p interpolation between the k-points) on 4 vCPUs (Intel Xeon).", "Together these used 50 vCPU-minutes."]}}